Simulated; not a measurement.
{"formula": "C7H9NO", "space_group": "P2_1/c", "property": "orbital make-up of the electronic states", "method": {"name": "r²SCAN+rVV10, with Löwdin's projections of the states", "program": "our DFT code", "known_error": "In our tests on 61 crystals, our DFT code and VASP agreed within 0.05 eV on a centre and 1 point on a share nine times in ten, but another choice of orbitals often changes a share by 10 to 60% of itself, and typically moves a centre by 0.1 eV, or by 0.3 for an early metal's d and 0.7 for a metal's p."}, "notes": ["Our DFT code projects the states on free atoms' orbitals, made orthogonal by Löwdin's method, and our own script averages over energy, so counts and shares are approximate.", "A shell's centre is the mean energy of the middle 80% of its filled states, over all its element's atoms, and its marks are the means around their 10% and 90% points. Its count includes its share of the bonds, so a formally empty shell has one too.", "Energies are from the valence-band top, and states are counted down to −12 eV. A shell may have gaps between its marks, so its centre is a mean and needn't be a level. Weight in a distant band can pull a mark far out, and the centre too.", "The shares of the highest filled and the lowest empty state are means over any states that are degenerate with them. Those within 0.3 eV can differ, since a flatter band nearby can outweigh that state.", "The rest of the states lies in shells that aren't named, such as most elements' outer s, or in no orbital, as between the atoms.", "The remaining notes are on the crystal's structure and ground state.", "In a crystal of molecules, the gap in r²SCAN+rVV10 was typically 35 to 45% narrower than by G₀W₀ in our tests."], "caution": "Some of these results are doubtful; see the notes after them.", "values": {"filled_shells": {"C 2p": {"electrons_per_atom": 2.8, "centre_eV": -5.34, "lower_mark_eV": -9.6, "upper_mark_eV": -1.3}, "H 1s": {"electrons_per_atom": 0.6, "centre_eV": -6.44, "lower_mark_eV": -10.0, "upper_mark_eV": -3.9}, "O 2p": {"electrons_per_atom": 4.7, "centre_eV": -5.49, "lower_mark_eV": -9.8, "upper_mark_eV": -1.9}, "N 2p": {"electrons_per_atom": 4.1, "centre_eV": -6.14, "lower_mark_eV": -9.6, "upper_mark_eV": -1.8}}, "shares_within_0.3_eV_of_the_valence_band_top_percent": {"C 2p": 63, "O 2p": 17, "N 2p": 16, "H 1s": 2, "the rest": 2}, "shares_within_0.3_eV_of_the_conduction_band_bottom_percent": {"C 2p": 85, "H 1s": 4, "the rest": 10}, "shares_of_the_highest_filled_state_percent": {"C 2p": 63, "O 2p": 18, "N 2p": 16, "H 1s": 1, "the rest": 2}, "shares_of_the_lowest_empty_state_percent": {"C 2p": 85, "H 1s": 5, "the rest": 10}}, "structure": {"cell": {"a": 4.403, "b": 10.318, "c": 14.142, "beta": 92.68}, "sites": [["C", "4e", 0.0289, 0.1745, 0.4419], ["C", "4e", 0.0738, 0.6173, 0.2299], ["C", "4e", 0.1271, 0.697, 0.1531], ["C", "4e", 0.2172, 0.6385, 0.3186], ["C", "4e", 0.329, 0.6991, 0.6666], ["C", "4e", 0.4184, 0.742, 0.3304], ["C", "4e", 0.4726, 0.6768, 0.7548], ["H", "4e", -0.0334, 0.5071, 0.3906], ["H", "4e", 0.0872, 0.0379, 0.2793], ["H", "4e", 0.1348, 0.6565, 0.0037], ["H", "4e", 0.1619, 0.2593, 0.4647], ["H", "4e", 0.183, 0.0918, 0.4398], ["H", "4e", 0.2085, 0.5945, 0.4587], ["H", "4e", 0.3713, 0.096, 0.7356], ["H", "4e", 0.4454, 0.0596, 0.8971], ["H", "4e", 0.4657, 0.2412, 0.6013], ["O", "4e", 0.3736, 0.6198, 0.5909], ["N", "4e", 0.1731, 0.5517, 0.3942]], "relaxed_in": "r²SCAN+rVV10", "starting_structure": "a measured one from the Crystallography Open Database"}, "ground_state": {"method": "r²SCAN+rVV10", "program": "our DFT code", "energy_above_hull_meV_per_atom": 129, "magnetic_order": "none"}, "notes_on_the_results": {"notes": ["What a shell has below the lowest energy that is counted, as in the 2s bands of N, O and F, is left out, so its count can be short. That limit may run through a band here, so the marks and centres of H 1s may depend on it."]}, "run_times": {"this_property": ["Our DFT code, r²SCAN+rVV10 single point with density of states (72 atoms, 54 k-points, 312-point k-mesh for the density of states): 2.3 min on 16 vCPUs (Intel Xeon)."]}}